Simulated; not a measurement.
{"formula": "YBiO3", "space_group": "Pnma", "property": "phonon spectrum", "method": {"name": "harmonic phonons by finite displacements in r²SCAN", "program": "The DFT code for the forces and phonopy 4.13 for the interpolation, with our own scripts for the force constants and sums", "known_error": "In our tests of r²SCAN on insulators without moments, the highest optical frequency at Γ, without any longitudinal shift, was typically 1.3% from the measured one (91 crystals) and the entropy at 298 K 1.2% (62), with nine in ten within about 6 and 4%, but one soft polar mode was 30% too low."}, "notes": ["The force constants are from frozen waves at 8 distinct wavevectors, on a superlattice that is at least 11 Å across.", "The LO–TO splitting is from Born charges and ε∞ found by perturbation theory with r²SCAN.", "The optical frequencies at Γ are without the shift of the longitudinal modes.", "The sums over the modes are given whether or not the crystal survives to each temperature, and leave out anharmonicity and thermal expansion.", "An instability between the calculated wavevectors could be missed, as could a weak one to a uniform strain.", "The Debye temperature is that of a Debye spectrum with the same mean frequency, and can lie far from the usual one, which rests on the sound waves.", "The dispersion's lines are in the reciprocal axes of the conventional cell, and run from Γ up to the wave that doubles the primitive cell. A point with * is interpolated, which is least sure for the lowest branches, and can make a real mode imaginary. At ζ = 0 the longitudinal modes have their shift for that direction.", "Wavevectors q are in the reciprocal axes of the conventional cell.", "The vibrations are calculated without spin–orbit coupling, which can shift them with such heavy atoms.", "The remaining notes are on the crystal's structure and ground state.", "With spin–orbit coupling a gap in r²SCAN is usually too narrow, so it needn't be nearer the real one than the gap without."], "values": {"has_imaginary_modes": false, "highest_frequency_cm-1": 610, "optical_frequencies_at_gamma_cm-1": [64, 71, 74, 79, 85, 90, 94, 99, 108, 113, 118, 134, 134, 141, 154, 164, 178, 180, 195, 206, 211, 211, 215, 216, 216, 222, 231, 236, 260, 265, 265, 270, 290, 304, 328, 349, 366, 367, 368, 377, 383, 388, 401, 401, 406, 407, 418, 418, 427, 428, 470, 505, 511, 526, 542, 548, 552], "highest_longitudinal_frequency_at_gamma_cm-1": 610, "frequencies_at_zone_boundary_cm-1": {"q = (1/2, 0, 1/2)": [33, 33, 66, 66, 83, 83, 85, 85, 89, 89, 118, 118, 125, 125, 125, 125, 130, 130, 164, 164, 185, 185, 189, 189, 196, 196, 222, 222, 244, 244, 246, 246, 256, 256, 290, 290, 333, 333, 361, 361, 369, 369, 370, 370, 387, 387, 399, 399, 413, 413, 438, 438, 463, 463, 522, 522, 547, 547, 580, 580], "q = (0, 1/2, 0)": [48, 48, 56, 56, 72, 72, 76, 76, 95, 95, 96, 96, 131, 131, 137, 137, 168, 168, 169, 169, 185, 185, 210, 210, 210, 210, 221, 221, 223, 223, 259, 259, 262, 262, 268, 268, 320, 320, 366, 366, 374, 374, 379, 379, 398, 398, 411, 411, 422, 422, 428, 428, 487, 487, 516, 516, 547, 547, 559, 559], "q = (0, 0, 1/2)": [53, 53, 56, 56, 72, 72, 73, 73, 89, 89, 107, 107, 118, 118, 152, 152, 173, 173, 173, 173, 180, 180, 184, 184, 185, 185, 219, 219, 225, 225, 234, 234, 258, 258, 292, 292, 348, 348, 349, 349, 363, 363, 382, 382, 396, 396, 399, 399, 411, 411, 423, 423, 508, 508, 516, 516, 556, 556, 564, 564], "q = (1/2, 0, 0)": [54, 54, 55, 55, 66, 66, 83, 83, 89, 89, 105, 105, 122, 122, 154, 154, 162, 162, 172, 172, 185, 185, 201, 201, 205, 205, 218, 218, 221, 221, 236, 236, 262, 262, 293, 293, 337, 337, 359, 359, 367, 367, 394, 394, 398, 398, 414, 414, 415, 415, 431, 431, 456, 456, 502, 502, 542, 542, 591, 591], "q = (0, 1/2, 1/2)": [57, 57, 59, 59, 74, 74, 78, 78, 83, 83, 88, 88, 153, 153, 154, 154, 172, 172, 177, 177, 182, 182, 190, 190, 191, 191, 199, 199, 217, 217, 249, 249, 260, 260, 263, 263, 342, 342, 347, 347, 369, 369, 383, 383, 396, 396, 410, 410, 410, 410, 424, 424, 507, 507, 522, 522, 544, 544, 572, 572], "q = (1/2, 1/2, 0)": [60, 60, 60, 60, 81, 81, 81, 81, 86, 86, 86, 86, 147, 147, 147, 147, 178, 178, 178, 178, 191, 191, 191, 191, 197, 197, 197, 197, 236, 236, 236, 236, 267, 267, 267, 267, 352, 352, 352, 352, 391, 391, 391, 391, 401, 401, 401, 401, 423, 423, 423, 423, 474, 474, 474, 474, 570, 570, 570, 570], "q = (1/2, 1/2, 1/2)": [66, 66, 66, 66, 83, 83, 83, 83, 89, 89, 89, 89, 128, 128, 128, 128, 163, 163, 163, 163, 178, 178, 178, 178, 211, 211, 211, 211, 243, 243, 243, 243, 268, 268, 268, 268, 345, 345, 345, 345, 378, 378, 378, 378, 396, 396, 396, 396, 426, 426, 426, 426, 481, 481, 481, 481, 572, 572, 572, 572]}, "dispersion_cm-1": {"(ζ, 0, 0)": {"ζ = 0": [0, 0, 0, 64, 71, 74, 79, 85, 90, 94, 99, 108, 113, 118, 134, 134, 144, 154, 164, 180, 195, 196, 211, 211, 215, 215, 216, 216, 222, 235, 253, 260, 265, 270, 290, 304, 309, 328, 349, 366, 367, 368, 383, 388, 401, 401, 404, 407, 418, 418, 427, 428, 446, 470, 511, 526, 542, 548, 552, 610], "ζ = 1/4*": [32, 34, 63, 67, 68, 74, 75, 75, 87, 97, 101, 103, 112, 119, 144, 146, 146, 160, 168, 178, 193, 197, 199, 204, 212, 215, 217, 218, 218, 230, 241, 251, 258, 269, 289, 304, 315, 342, 349, 361, 364, 383, 387, 391, 395, 401, 404, 405, 419, 421, 422, 434, 443, 485, 488, 512, 545, 547, 569, 605], "ζ = 1/2": [54, 54, 55, 55, 66, 66, 83, 83, 89, 89, 105, 105, 122, 122, 154, 154, 162, 162, 172, 172, 185, 185, 201, 201, 205, 205, 218, 218, 221, 221, 236, 236, 262, 262, 293, 293, 337, 337, 359, 359, 367, 367, 394, 394, 398, 398, 414, 414, 415, 415, 431, 431, 456, 456, 502, 502, 542, 542, 591, 591]}, "(0, ζ, 0)": {"ζ = 0": [0, 0, 0, 64, 71, 74, 79, 90, 94, 99, 108, 108, 113, 118, 134, 141, 144, 154, 164, 178, 195, 206, 210, 211, 215, 216, 216, 222, 231, 234, 235, 260, 265, 265, 270, 290, 304, 328, 359, 366, 367, 377, 383, 388, 401, 401, 406, 406, 418, 418, 427, 428, 470, 505, 511, 526, 542, 548, 552, 563], "ζ = 1/4*": [26, 30, 43, 64, 71, 71, 79, 85, 89, 96, 105, 106, 119, 122, 139, 145, 150, 154, 170, 176, 187, 206, 206, 210, 211, 213, 219, 219, 227, 229, 250, 259, 262, 264, 267, 281, 311, 326, 361, 367, 370, 375, 379, 391, 391, 402, 408, 410, 419, 422, 426, 430, 475, 499, 512, 523, 543, 548, 554, 562], "ζ = 1/2": [48, 48, 56, 56, 72, 72, 76, 76, 95, 95, 96, 96, 131, 131, 137, 137, 168, 168, 169, 169, 185, 185, 210, 210, 210, 210, 221, 221, 223, 223, 259, 259, 262, 262, 268, 268, 320, 320, 366, 366, 374, 374, 379, 379, 398, 398, 411, 411, 422, 422, 428, 428, 487, 487, 516, 516, 547, 547, 559, 559]}, "(0, 0, ζ)": {"ζ = 0": [0, 0, 0, 64, 71, 74, 79, 85, 90, 94, 99, 108, 113, 118, 134, 134, 141, 156, 164, 178, 180, 206, 208, 211, 211, 216, 216, 222, 231, 235, 241, 261, 265, 265, 270, 290, 304, 349, 366, 367, 368, 377, 383, 388, 391, 401, 406, 407, 418, 418, 427, 428, 470, 505, 508, 511, 542, 548, 552, 587], "ζ = 1/4*": [34, 43, 62, 67, 68, 69, 80, 80, 84, 91, 98, 101, 102, 124, 138, 145, 156, 156, 166, 175, 181, 199, 200, 202, 203, 209, 217, 224, 225, 227, 237, 243, 259, 262, 282, 291, 323, 349, 357, 357, 372, 375, 375, 381, 391, 399, 403, 405, 406, 422, 425, 426, 487, 505, 509, 530, 540, 552, 554, 582], "ζ = 1/2": [53, 53, 56, 56, 72, 72, 73, 73, 89, 89, 107, 107, 118, 118, 152, 152, 173, 173, 173, 173, 180, 180, 184, 184, 185, 185, 219, 219, 225, 225, 234, 234, 258, 258, 292, 292, 348, 348, 349, 349, 363, 363, 382, 382, 396, 396, 399, 399, 411, 411, 423, 423, 508, 508, 516, 516, 556, 556, 564, 564]}}, "density_of_states": {"bin_width_cm-1": 40, "percent_of_modes": [1, 11, 9, 8, 11, 10, 8, 2, 6, 11, 10, 2, 4, 4, 3, 0]}, "mean_frequency_cm-1": 269, "mean_frequency_by_element_cm-1": {"Y": 183, "Bi": 107, "O": 352}, "debye_temperature_of_the_mean_frequency_K": 516, "widest_gap_cm-1": 9, "branch_groups": [{"branches": 56, "range_cm-1": [0, 531], "kinetic_energy_percent": {"O": 57, "Bi": 21, "Y": 21}}, {"branches": 4, "range_cm-1": [540, 610], "kinetic_energy_percent": {"O": 96}}], "zero_point_energy_meV_per_atom": 50.0, "vibrational_free_energy_meV_per_atom": {"50 K": 50, "100 K": 47, "200 K": 34, "298 K": 11, "600 K": -96, "1000 K": -296}, "vibrational_entropy_J_per_K_mol_atoms": {"50 K": 2.6, "100 K": 7.8, "200 K": 17.8, "298 K": 25.6, "600 K": 41.5, "1000 K": 53.9}, "isochoric_heat_capacity_J_per_K_mol_atoms": {"50 K": 4.8, "100 K": 10.7, "200 K": 18.0, "298 K": 21.1, "600 K": 23.9, "1000 K": 24.5}, "isochoric_specific_heat_at_298_K_J_per_g_K": 0.305, "mean_on_site_force_constant_N_per_m": {"Y": 204, "Bi": 223, "O": 132}, "rms_displacement_along_one_axis_at_298_K_Å": {"Y": 0.071, "Bi": 0.08, "O": 0.095}, "rms_displacement_along_one_axis_at_0_K_Å": {"Y": 0.036, "Bi": 0.032, "O": 0.061}, "rms_displacement_by_axis_at_298_K_Å": {"Y": {"a": 0.072, "b": 0.069, "c": 0.072}, "Bi": {"a": 0.075, "b": 0.09, "c": 0.073}, "O": {"a": 0.095, "b": 0.1, "c": 0.09}}}, "structure": {"cell": {"a": 6.233, "b": 8.395, "c": 5.755}, "sites": [["Y", "4a", 0, 0, 0], ["Bi", "4c", 0.0302, 0.25, 0.4875], ["O", "4c", 0.4486, 0.25, 0.6484], ["O", "8d", 0.1798, 0.567, 0.6638]], "relaxed_in": "r²SCAN", "starting_structure": "a calculated one from the Alexandria database"}, "ground_state": {"method": "r²SCAN", "program": "dft", "energy_above_hull_meV_per_atom": 53, "magnetic_order": "none"}, "notes_on_the_results": {"notes": ["The zone's boundary is listed only where a wave doubles the cell. The softest mode there has 77% of its kinetic energy on Bi, 13% on Y and 11% on O, and moves the atoms mostly along b.", "The remaining notes are on the crystal's structure and ground state.", "Without spin–orbit coupling, a wide gap in r²SCAN of an oxide of Bi is typically within about 10% of the measured edge of absorption."]}, "run_times": {"this_property": ["r²SCAN single point (20 atoms, 64 k-points): 16 s on 4 vCPUs (AMD EPYC).", "r²SCAN single point, 80 runs: from 8 s (20 atoms, 64 k-points) to 45 s (40 atoms, 32 k-points) on 16 vCPUs, summing to 37 min.", "r²SCAN DFPT permittivity and Born charges with their ground state (20 atoms, 36 k-points, further k-points of its own for the field's response): 27 s on 16 vCPUs (AMD EPYC).", "phonopy, phonon spectrum and thermal properties from given force constants (20 atoms): 8 s on 4 vCPUs (Intel Xeon).", "phonopy, phonon density of states from given force constants (20 atoms): 2 s on 4 vCPUs (Intel Xeon).", "phonopy, phonon dispersion from given force constants (20 atoms): 2 s on 4 vCPUs (Intel Xeon).", "Together these used 10 vCPU-hours."]}}